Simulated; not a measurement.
{"formula": "Sc3Zr3MnBi2", "space_group": "P-62m", "property": "relaxed structure and formation energy", "method": {"name": "r²SCAN", "program": "our DFT code", "known_error": "On magnetic metals in our tests, it missed measured formation enthalpies by 0.08 eV per atom and volumes by 2% on average. Its competing phases and elements may have used any of our builds. Put on one zero, their energies agreed within 0.13 meV per atom in nine of ten, but about one magnetic run in fifty ended in another state."}, "notes": ["A learned potential took the relaxation's first steps, and DFT finished it. No distortion of lower symmetry was looked for, except any that an order of spins or orbitals brings, so the crystal may be unstable against one.", "The values with spin–orbit coupling rest on a further run, with no atom moved and the spins started along c. All the others leave it out. In our tests on six compounds, our DFT code and VASP differed by 0.01 eV per atom on average in the coupling's effect on the formation energy.", "The hull is built from a list of measured and predicted phases of these elements, in the same method. Most of those were relaxed by a learned potential and then loosely by DFT, which in a few left the potential's cell as it was.", "In our tests the cohesive energies of 22 transition metals missed by 0.4 eV per atom on average, and a compound carries its elements' errors in proportion.", "Without spin–orbit coupling, which lowers free atoms of Tl, Pb, Bi and Po, the cohesive energy is too high.", "The states at the Fermi level are averaged over about 0.1 eV.", "Our list of phases has no other structure of this formula, so none was compared.", "r²SCAN can give a metal moments that are too large, or that the real one lacks, and can choose the wrong order."], "caution": "Some of these results are doubtful; see the notes after them.", "values": {"formation_energy_eV_per_atom": -0.407, "energy_above_hull_meV_per_atom": 43, "cohesive_energy_eV_per_atom": 4.51, "band_gap_eV": 0.0, "states_at_fermi_level_per_eV_per_atom": 0.94, "unenhanced_sommerfeld_coefficient_mJ_per_K2_per_mol_of_atoms": 2.22, "density_g_per_cm3": 6.93, "volume_Å3_per_atom": 23.45, "magnetic_order": "antiferromagnetic", "kind_of_order_is_decided_in_this_method": false, "net_moment_μB_per_formula_unit": 0.0, "formation_energy_with_spin_orbit_eV_per_atom": -0.388, "band_gap_with_spin_orbit_eV": 0.0, "states_at_fermi_level_with_spin_orbit_per_eV_per_atom": 0.95, "dimensions_of_bonding": 3, "is_polar": false, "nearest_neighbours_Å": {"Zr–Mn": 2.69, "Sc–Mn": 3.05, "Zr–Bi": 3.08}, "neighbours": {"Sc": "1 Mn at 3.05 Å, 4 Bi at 3.13 Å and 6 Zr (4 at 3.33 and 2 at 3.57 Å)", "Zr": "2 Mn at 2.69 Å (96° apart), 2 Bi at 3.08 Å, 2 Zr at 3.10 Å and 6 Sc (4 at 3.33 and 2 at 3.57 Å)", "Mn": "6 Zr at 2.69 Å and 3 Sc at 3.05 Å", "Bi": "3 Zr at 3.08 Å and 6 Sc at 3.13 Å"}, "lowest_mixture_of_other_formulas": [{"formula": "ScZr2Bi", "space_group": "Cmcm", "share_of_atoms": 0.467, "formation_energy_eV_per_atom": -0.455, "structure_is_from": "Alexandria"}, {"formula": "Sc2Bi", "space_group": "P4/nmm", "share_of_atoms": 0.317, "formation_energy_eV_per_atom": -0.66, "structure_is_by_analogy": true}, {"formula": "ZrMn2", "space_group": "P6_3/mmc", "share_of_atoms": 0.167, "formation_energy_eV_per_atom": -0.171, "structure_is_from": "the Materials Project"}, {"formula": "ScZr8", "space_group": "P6/mmm", "share_of_atoms": 0.05, "formation_energy_eV_per_atom": -0.02, "structure_is_by_analogy": true}], "energy_above_that_mixture_meV_per_atom": 43}, "structure": {"cell": {"a": 7.793, "c": 4.013}, "sites": [["Sc", "3f", 0.3913, 0, 0], ["Zr", "3g", 0.77, 0, 0.5], ["Mn", "1a", 0, 0, 0], ["Bi", "2d", "1/3", "2/3", 0.5]], "relaxed_in": "r²SCAN", "before_relaxation": {"source": "a calculated one from the Open Quantum Materials Database", "space_group": "P-62m", "cell": {"a": 7.886, "c": 3.825}, "sites": [["Sc", "3f", 0.3869, 0, 0], ["Zr", "3g", 0.7685, 0, 0.5], ["Mn", "1a", 0, 0, 0], ["Bi", "2d", "1/3", "2/3", 0.5]]}}, "notes_on_the_results": {"notes": ["The formation energy is relative to hcp Sc (ferromagnetic in r²SCAN, unlike the real metal; the moments lower that metal by about 40 meV per Sc atom), ω-Zr (lower in r²SCAN than its usual form), antiferromagnetic δ-Mn (lower in r²SCAN than its usual form) and rhombohedral Bi.", "The magnetic order is undecided, since the lowest states are too close to rank with confidence.", "In its magnetic order, a distortion strains the crystal by up to 0.3% and shifts atoms by up to 0.02 Å, which is averaged out in the structure that is given."]}, "run_times": {"relaxation_and_ground_state": ["The learned potential PET-OMat, first guess at the structure, which DFT may not use (9 atoms): 8 s on 4 vCPUs (Intel Xeon).", "Our DFT code, r²SCAN single point, 7 runs (9 atoms): from 12 s (250 k-points, light settings) to 64 s (576 k-points, spin-polarised) on 4 vCPUs (AMD EPYC), summing to 3.8 min.", "Our DFT code, r²SCAN single point, 6 runs (spin-polarised): from 17 s (18 atoms, 5×5×5 k-mesh, light settings) to 57 s (18 atoms, 288 k-points) on 16 vCPUs (AMD EPYC), summing to 3.7 min.", "Our DFT code, r²SCAN relaxation, 3 runs (spin-polarised): from 18 s (9 atoms, 225 k-points, 3 steps) to 52 s (18 atoms, 135 k-points, 5 steps) on 16 vCPUs (AMD EPYC), summing to 1.7 min.", "Our DFT code, r²SCAN single point with band energies (18 atoms, 288 k-points, bands at 124 k-points, spin-polarised): 2.3 min on 16 vCPUs (AMD EPYC).", "Our DFT code, r²SCAN single point with density of states (18 atoms, 48 k-points, 384-point k-mesh for the density of states, spin-polarised): 47 s on 16 vCPUs (AMD EPYC).", "Our DFT code, r²SCAN+SOC single point with density of states (18 atoms, 48 k-points, 384-point k-mesh for the density of states): 3.0 min on 16 vCPUs (AMD EPYC).", "Together these used 3.3 vCPU-hours."]}}